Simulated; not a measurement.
{"formula": "Ag6RhF8", "space_group": "R-3m", "property": "plasma frequency and Fermi velocity", "method": {"name": "r²SCAN", "program": "The DFT code and BoltzTraP2 26.3.1", "known_error": "In our tests on 28 metals, its plasma frequencies missed the measured ones by 13% in the median and were mostly too high, most of all in the magnets Fe and FeSn, at 1.7 and 2.6 times the measured."}, "notes": ["BoltzTraP2 interpolated the bands from 116 irreducible k-points. The sums over the Fermi surface are at 300 K, without spin–orbit coupling. The plasma frequency is Drude's, unscreened. All electrons are taken to have one mean free path λ, which isn't calculated. Correlations that make electrons heavier are left out."], "values": {"plasma_frequency_eV": 1.69, "rms_fermi_velocity_1e5_m_per_s": 2.76, "resistivity_times_mean_free_path_1e-16_ohm_m2": 49.1, "lowest_plasma_frequency_eV": 1.41, "highest_plasma_frequency_eV": 1.81, "resistivity_times_mean_free_path_along_best_axis_1e-16_ohm_m2": 43.0, "resistivity_times_mean_free_path_along_worst_axis_1e-16_ohm_m2": 68.5}, "structure": {"cell": {"a": 6.937, "c": 15.284}, "sites": [["Ag", "18h", 0.1464, 0.8536, 0.4298], ["Rh", "3a", 0, 0, 0], ["F", "6c", 0, 0, 0.3158], ["F", "18h", 0.1276, 0.8724, 0.9199]], "relaxed_in": "r²SCAN", "starting_structure": "a calculated one from the Alexandria database"}, "ground_state": {"method": "r²SCAN", "program": "dft", "energy_above_hull_meV_per_atom": 77, "magnetic_order": "none"}, "notes_on_the_results": {"notes": ["The plasma frequency is 1.81 eV in the ab plane and 1.41 along c, with a root mean square of 1.69. On their own k-mesh, these sums have 0.20 states per eV and atom at the Fermi level.", "The resistivity times λ is 43.0 × 10⁻¹⁶ Ω m² in the ab plane and 68.5 along c, with a harmonic mean of 49.1.", "The remaining notes are on the crystal's structure and ground state.", "The ground state's Fermi level lies about 0.3 eV below a gap of about 1.4 eV, with 1 hole between them for every 15 atoms."]}, "run_times": {"this_property": ["r²SCAN single point with band energies, 2 runs (15 atoms, 6×6×6 k-mesh): 5 s (bands at 44 k-points) and 13 s (bands at 320 k-points) on 16 vCPUs (AMD EPYC).", "BoltzTraP2, band interpolation and Boltzmann transport, 2 runs (15 atoms, 2 bands): 2 s (44 irreducible k-points) and 3 s (116 irreducible k-points) on 4 vCPUs (Intel Xeon).", "Together these used 5.1 vCPU-minutes."]}}